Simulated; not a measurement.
{"property": "binding of a point defect to a dislocation", "host": "GaP", "host_structure": "zinc-blende", "dislocation": "perfect screw dislocation", "burgers_vector": "1/2⟨110⟩, 3.86 Å long", "line": "⟨110⟩", "form": "glide set, reconstructed with a double period, which in r²SCAN lies 0.04 eV/Å above the lowest form found", "defect": "Te in place of P", "series": ["Substitutes for P, and its vacancy, at the perfect screw dislocation (glide set) in GaP, by defect", "Te in place of P at the dislocations of GaP, by dislocation"], "definition": "The defect's energy in the perfect crystal less that at its best place found at the core, each over the same cell without it, so that a positive value means attraction. The defect is defined by the atoms added and removed, and may take any shape. The main value has the Fermi level at the middle of each method's own gap, and on each side the charge that HSE06 makes stable there, among those found. The cores' own bands keep their filling.", "cell": "A periodic cell of 576 atoms, 15.4 Å long along the line, has two straight dislocations of opposite sign. Each lies 19 Å from the nearest other, and the cell was strained to cancel its mean stress, except along the line. They were begun undissociated, and the cell is too small for widely split partials. One dislocation takes the defect.", "method": "Plane-wave PAW DFT in our DFT code, at 0 K, with no vibrations or spin–orbit coupling. Every run has a cutoff of 330 eV (the middle of its fade, and below the program's default for many elements) and Gaussian smearing of 0.01 eV. r²SCAN relaxed the structures, at its own lattice. The values in HSE06 and a dielectric-dependent r²SCAN hybrid (10.7% exact exchange, which is 1/ε∞ in r²SCAN) are single points on those. Each supercell's energy follows our DFT code's search for lower electronic states, magnetic ones included. The reference is a perfect supercell of 576 atoms with the same length along the line. Forces are under 0.02 eV/Å, at the k-point (¼, ¼, ¼). Charged cells have Kumagai and Oba's correction, with r²SCAN's static permittivity (a mean of 11.4), and the two cells are aligned by the potential at the atoms farthest from the cores. A charge counts only where our own test finds its carriers bound to the defect, and not spread through the cell or along a core. A carrier that only a hybrid's own relaxation would trap is missed.", "search": "At the core the learned potential PET-MAD made 63 relaxations, from unlike sites and from random leaps. At each charge of the main search another learned potential relaxed 43 starts. DFT relaxed 23 structures: the lowest of those and some sites picked for their strain or bonding, and at other charges its own lowest and some with a bond opened. The perfect crystal was searched likewise, with 5 in DFT.", "known_errors": "This kind of calculation missed its small check against measurements. In Si, r²SCAN binds neutral O 44% and neutral B 90% more strongly than measured, and neutral Au 53% more weakly, though measurements average over sites. A weaker check of sites, mostly against images of nitride alloys, passed with 9 of 10: in eight cases in GaN, AlN and diamond (four from one experiment) r²SCAN puts the solute on the observed side of the core, as its size alone would, and in GaN it picks the dislocation that gathers more Al, but not the one that gathers more Mg. Binding energies in other hosts, and the charge levels, are unchecked. In 15 repeats, a cell with 1.8 times the atoms changed r²SCAN's binding by 0.025 eV (3%) on average, and by up to 0.08 eV (20%) for a charged dopant in GaAs. In 5, a longer line changed it by 0.016 eV (1%) on average. In 29 random cases, two searches from different seeds, one twice as wide and neither with exchanges of atoms, gave main values within 0.05 eV in 25. For a vacancy and an interstitial in SiC they differed by 0.6 and 0.7 eV (19 and 66%). In 6 cases the energy at some charge differed by over 0.1 eV, so the other charges and the levels are less sure. On 67 bindings in 14 semiconductors, r²SCAN in VASP differed by 0.024 eV (2%) on average, and at most by 0.18 eV (43%), for Cu in InP. That leaves out five in which VASP ended in another spin state, and those in which it gave no value. In 58 tests of r²SCAN, PBEsol and RPBE on small cells, these settings gave forces within 0.5% of those at 600 eV with the default cores.", "charge": {"at_the_core": 1, "in_the_perfect_crystal": 1}, "binding_energy_eV": {"r²SCAN": 0.44, "HSE06": 0.44, "dielectric-dependent r²SCAN hybrid": 0.45}, "agreement": "All find attraction. They span 0.01 eV, or 2% of their mean size.", "by_charge": {"+1": {"r²SCAN at the core": "4 Ga at 2.63–2.74 Å, 0.0 μB", "r²SCAN in the perfect crystal": "4 Ga at 2.64–2.65 Å, 0.0 μB", "binding_eV": {"r²SCAN": 0.44, "HSE06": 0.44}}, "0": {"r²SCAN at the core": "4 Ga at 2.63–2.82 Å, 1.0 μB", "r²SCAN in the perfect crystal": "leaves electrons in a band"}, "−1": {"r²SCAN at the core": "3 Ga + 1 P at 2.53–3.09 Å, 0.0 μB", "r²SCAN in the perfect crystal": "3 Ga at 2.61 Å, 0.0 μB, and metastable, as freeing carriers to a band gains 0.31 eV"}, "−2": {"r²SCAN at the core": "changes the other dislocation's bonds, probably by passing carriers to it", "r²SCAN in the perfect crystal": "not calculated"}, "−3": {"r²SCAN at the core": "changes the other dislocation's bonds, probably by passing carriers to it", "r²SCAN in the perfect crystal": "not calculated"}}, "charge_levels": {"about": "Transitions between the charges that count, in eV above the perfect crystal's valence edge, so with no shallow, hydrogen-like ones. HSE06 has only the charges that r²SCAN makes stable, or nearly so, in or near its gap, at the core or in the crystal. The core's are given only within the window in which the clean core stays neutral, as judged by the clean array's bands and by opening a bond to trap two carriers. Here it's narrowed by a deeper trap, which separate runs found by relaxing a guest's charged form without the guest.", "r²SCAN": {"crystal's_gap": 1.85, "in_the_perfect_crystal": "none found", "window": [0.16, 1.29], "at_the_core": {"+1/0": 0.95, "0/−1": 1.15}, "binding_eV_with_the_Fermi_level_at_the_window's_ends": [0.44, 0.93]}, "HSE06": {"crystal's_gap": 2.23, "in_the_perfect_crystal": "none found", "window": [0.4, 1.68], "at_the_core": {"+1/0": 1.33, "0/−1": 1.39}, "binding_eV_with_the_Fermi_level_at_the_window's_ends": [0.44, 1.08]}}, "by_place": {"about": "r²SCAN's binding at each unlike place that it relaxed, with the charge +1 there and in the perfect crystal.", "columns": ["x from the core's middle (Å)", "y", "the clean site's volume (% over the crystal's)", "nearest atoms", "binding (eV)"], "rows": [[-1.0, 2.9, 4.9, "4 Ga at 2.63–2.74 Å", 0.44], [-3.1, -0.1, 4.7, "4 Ga at 2.63–2.73 Å", 0.44], [2.4, 2.8, 3.0, "4 Ga at 2.58–2.83 Å", 0.31], [2.4, 2.9, 2.5, "4 Ga at 2.59–2.86 Å", 0.3], [-9.6, -9.6, 0.1, "4 Ga at 2.64–2.65 Å", 0.02, "between the dislocations"], [0.4, -0.3, 1.3, "1 P + 3 Ga at 2.62–2.76 Å", 0.0], [3.9, -0.3, -4.0, "4 Ga at 2.59–2.69 Å", -0.14]]}, "structures_in_r²SCAN": {"about": "Of the main states. Atoms are given in Å from the guest, with z along the line, and at the core y normal to {111}. The crystal's nearest neighbours are 2.36 Å apart. A Löwdin charge depends on its basis, and suits only a comparison of the two places.", "clean_core": {"period_ang": 7.71, "in_7.71_ang_of_line": {"rings_of_3_4_5_or_7_atoms": {"5": 4, "7": 8}, "atoms_without_their_four_usual_neighbours": {"Ga bonded to 1 Ga and 3 P": 2, "P bonded to 3 Ga and 1 P": 2}}, "shortest_and_longest_bonds_ang": {"Ga–P": [2.3, 2.52], "P–P": [2.3, 2.3], "Ga–Ga": [2.62, 2.62]}, "least_and_greatest_bond_angle_deg": [91, 127]}, "at_the_core": {"ang_from_the_core's_middle": 3.1, "clean_site's_Voronoi_volume_percent_over_the_crystal's": 4.9, "clean_site's_neighbours": {"Ga": 4}, "electron's_potential_energy_at_the_clean_site_over_the_far_atoms'_eV": 0.14, "nearest_atoms": "4 Ga at 2.63–2.74 Å", "ang_off_its_site": 0.06, "host_atoms_that_moved_over_0.3_bonds": 0, "Lowdin_charge_e": 0.25, "moment_added_to_the_cell_muB": 0.0, "charge_correction_eV": 0.07, "atoms": ["Te 0.00 0.00 0.00", "Ga -1.26 0.95 -2.10", "Ga -1.29 1.01 2.14", "Ga 2.48 0.86 -0.62", "Ga -0.10 -2.49 1.12", "P 3.43 -0.09 1.25", "P 1.48 -3.33 -0.43", "P -3.40 0.10 -1.66", "P 0.00 0.15 3.86", "P 2.26 3.19 -0.45", "P -2.29 -3.13 0.67", "P -0.01 0.16 -3.95", "P -1.16 3.30 1.88", "P -1.14 3.28 -2.00", "Ga 2.25 0.79 3.31", "P -3.42 0.06 2.24", "Ga -3.26 -2.26 -1.36"]}, "in_the_perfect_crystal": {"nearest_atoms": "4 Ga at 2.64–2.65 Å", "ang_off_its_site": 0.0, "host_atoms_that_moved_over_0.3_bonds": 0, "Lowdin_charge_e": 0.32, "moment_added_to_the_cell_muB": 0.0, "charge_correction_eV": 0.07, "atoms": ["Te 0.00 0.00 0.00", "Ga -1.25 0.88 2.15", "Ga -1.25 0.88 -2.15", "Ga 2.49 0.88 0.00", "Ga 0.00 -2.65 0.00", "P 0.01 -0.01 3.90", "P 0.01 -0.01 -3.90", "P 3.39 -0.01 1.96", "P 3.39 0.00 -1.96", "P 1.13 -3.19 1.96", "P 1.13 -3.19 -1.96", "P 2.25 3.20 0.00", "P -2.27 -3.19 0.00", "P -3.39 0.00 -1.95", "P -3.40 0.00 1.95", "P -1.13 3.20 1.95", "P -1.13 3.20 -1.95"]}}, "run_times": ["r²SCAN relaxation of the host alone in the dipole's cell, with a search for lower electronic states, in our DFT code (576 atoms): 46 s on one H200.", "a search of a defect's sites and shapes, with the learned potential PET-MAD, 2 runs (576 atoms): 137 to 379 s each on 16 vCPUs (AMD EPYC 9755, Intel Xeon).", "r²SCAN relaxation of the defect in the dipole's cell, with a search for lower electronic states, in our DFT code, 23 runs (576 atoms): 46 to 135 s each on one H100.", "relaxations with a learned potential, and not DFT, 9 runs (576 atoms): 5 to 12 s each on one shared H100.", "HSE06 single point of the defect in the dipole's cell, with a search for lower electronic states, in our DFT code, 3 runs (576 atoms): 100 to 106 s each on one H100.", "HSE06 single point of the host alone in the dipole's cell, with a search for lower electronic states, in our DFT code (576 atoms): 79 s on one H200.", "r²SCAN relaxation of carriers that the clean core traps, in the dipole's cell, with a search for lower electronic states, in our DFT code, 4 runs (576 atoms): 43 to 82 s each on one H200.", "HSE06 single point of carriers that the clean core traps, in the dipole's cell, with a search for lower electronic states, in our DFT code (576 atoms): 101 s on one H100.", "HSE06 single point of carriers that the clean core traps, in the dipole's cell, with a search for lower electronic states, in our DFT code, 2 runs (576 atoms): 78 to 92 s each on one H200.", "dielectric-dependent r²SCAN hybrid single point of the defect in the dipole's cell, with a search for lower electronic states, in our DFT code (576 atoms): 137 s on one H100.", "dielectric-dependent r²SCAN hybrid single point of the host alone in the dipole's cell, with a search for lower electronic states, in our DFT code (576 atoms): 114 s on one H200.", "r²SCAN relaxation of the host alone in the perfect supercell, with a search for lower electronic states, in our DFT code (576 atoms): 35 s on one H200.", "r²SCAN relaxation of the defect in the perfect supercell, with a search for lower electronic states, in our DFT code, 5 runs (576 atoms): 46 to 121 s each on one H100.", "HSE06 single point of the defect in the perfect supercell, with a search for lower electronic states, in our DFT code, 2 runs (576 atoms): 105 to 114 s each on one H100.", "HSE06 single point of the host alone in the perfect supercell, with a search for lower electronic states, in our DFT code (576 atoms): 79 s on one H200.", "dielectric-dependent r²SCAN hybrid single point of the defect in the perfect supercell, with a search for lower electronic states, in our DFT code (576 atoms): 134 s on one H100.", "dielectric-dependent r²SCAN hybrid single point of the host alone in the perfect supercell, with a search for lower electronic states, in our DFT code (576 atoms): 112 s on one H200."]}